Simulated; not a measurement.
{"formula": "Sr2Pt", "space_group": "C2/m", "property": "relaxed structure and formation energy", "method": {"name": "r²SCAN+rVV10", "program": "our DFT code", "known_error": "On layered crystals in our tests, it missed measured formation enthalpies by 0.08 eV per atom and volumes by 1.9% on average. Its competing phases and elements may have used any of our builds. Put on one zero, their energies agreed within 0.13 meV per atom in nine of ten, but about one magnetic run in fifty ended in another state."}, "notes": ["A learned potential took the relaxation's first steps, and DFT finished it. No distortion of lower symmetry was looked for, except any that an order of spins or orbitals brings, so the crystal may be unstable against one.", "The values with spin–orbit coupling rest on a further run, with no atom moved. All the others leave it out. In our tests on six compounds, our DFT code and VASP differed by 0.01 eV per atom on average in the coupling's effect on the formation energy.", "The hull is built from a list of measured and predicted phases of these elements, in the same method. Most of those were relaxed by a learned potential and then loosely by DFT, which in a few left the potential's cell as it was.", "In our tests the cohesive energies of 22 transition metals missed by 0.4 eV per atom on average, and a compound carries its elements' errors in proportion.", "The states at the Fermi level are averaged over about 0.1 eV.", "A label such as Sr1 counts that element's sites, in the structure's order."], "caution": "Some of these results are doubtful; see the notes after them.", "structure": {"cell": {"a": 14.14, "b": 4.138, "c": 9.198, "beta": 128.75}, "sites": [["Sr", "4i", 0.0727, 0, 0.3871], ["Sr", "4i", 0.3155, 0, 0.9108], ["Pt", "4i", 0.3889, 0, 0.3144]], "relaxed_in": "r²SCAN+rVV10", "before_relaxation": {"source": "a calculated one from the Alexandria database", "space_group": "C2/m", "cell": {"a": 14.06, "b": 4.189, "c": 9.228, "beta": 128.11}, "sites": [["Sr", "4i", 0.0728, 0, 0.3852], ["Sr", "4i", 0.3166, 0, 0.9116], ["Pt", "4i", 0.3872, 0, 0.3144]]}}, "values": {"formation_energy_eV_per_atom": -0.647, "energy_above_hull_meV_per_atom": 28, "cohesive_energy_eV_per_atom": 3.98, "band_gap_eV": 0.0, "states_at_fermi_level_per_eV_per_atom": 0.45, "unenhanced_sommerfeld_coefficient_mJ_per_K2_per_mol_of_atoms": 1.06, "density_g_per_cm3": 5.86, "volume_Å3_per_atom": 34.98, "magnetic_order": "none", "formation_energy_with_spin_orbit_eV_per_atom": -0.605, "band_gap_with_spin_orbit_eV": 0.0, "states_at_fermi_level_with_spin_orbit_per_eV_per_atom": 0.45, "dimensions_of_bonding": 2, "is_polar": false, "nearest_neighbours_Å": {"Pt–Pt": 2.85, "Sr–Pt": 3.05}, "neighbours": {"Sr1": "4 Pt (2 at 3.05 and 2 at 3.20 Å) and 2 Sr at 3.73 and 3.78 Å", "Sr2": "3 Pt (2 at 3.07 and 1 at 3.17 Å) and 3 Sr (2 at 3.77 and 1 at 3.78 Å)", "Pt": "1 Pt at 2.85 Å and 7 Sr at 3.05 to 3.20 Å"}, "lowest_mixture_of_other_formulas": [{"formula": "Sr7Pt3", "space_group": "Pnma", "share_of_atoms": 0.667, "formation_energy_eV_per_atom": -0.628, "structure_is_from": "the Materials Project"}, {"formula": "Sr3Pt2", "space_group": "R-3", "share_of_atoms": 0.333, "formation_energy_eV_per_atom": -0.769, "structure_is_from": "the Materials Project"}], "energy_above_that_mixture_meV_per_atom": 28}, "notes_on_the_results": {"notes": ["The strongest bonds, judged by their lengths, form layers, and the shortest contact between those is Sr–Sr at 4.38 Å.", "The formation energy is relative to fcc Sr (ferromagnetic in r²SCAN+rVV10, unlike the real metal; the moments lower that metal by about 8 meV per Sr atom) and fcc Pt.", "Another structure of this formula, one from Alexandria in space group Fm-3m, lies 27 meV per atom below the crystal. That structure has a formation energy of −0.675 eV per atom and 32.5 Å³ per atom, and is listed with 3 atoms in its primitive cell. On its own mesh of k-points, that structure's gap is zero in r²SCAN+rVV10.", "No lower state came from starting with parallel or opposed spins.", "The Sr–Sr contact of 4.38 Å isn't counted as a bond, but is at most 5% longer than the bonds in Sr metal, so the crystal's bonding may well be three-dimensional after all."]}, "run_times": {"relaxation_and_ground_state": ["The learned potential PET-MAD, first guess at the structure, which DFT may not use (6 atoms): 10 s on 4 vCPUs (Intel Xeon).", "Our DFT code, r²SCAN+rVV10 single point, 3 runs (6 atoms): from 11 s (160 k-points, light settings) to 27 s (48 k-points, spin-polarised) on 4 vCPUs (Intel Xeon), summing to 49 s.", "Our DFT code, r²SCAN+rVV10 single point, 8 runs (spin-polarised, light settings): from 9 s (6 atoms, 160 k-points) to 44 s (12 atoms, 96 k-points) on 16 vCPUs, summing to 2.7 min.", "Our DFT code, r²SCAN+rVV10 relaxation, 2 runs (6 atoms, 5 steps): 19 s (200 k-points) and 32 s (432 k-points) on 16 vCPUs (Intel Xeon).", "Our DFT code, r²SCAN+rVV10 single point with band energies (6 atoms, 240 k-points, bands at 309 k-points): 25 s on 16 vCPUs (Intel Xeon).", "Our DFT code, r²SCAN+rVV10 single point with density of states (6 atoms, 108 k-points, 864-point k-mesh for the density of states): 14 s on 16 vCPUs (Intel Xeon).", "Our DFT code, r²SCAN+rVV10+SOC single point with density of states (6 atoms, 108 k-points, 864-point k-mesh for the density of states): 51 s on 16 vCPUs (Intel Xeon).", "Together these used 84 vCPU-minutes."]}}